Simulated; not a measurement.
{"series": "Fluorite oxides with 3 Be on cation sites and 3 anion vacancies, in a cell of 32 formula units, stress-free", "what_changes": "the host", "about": "These values are gathered from the members' own records, and the series may have further members that aren't given here. A pair of members is compared in the methods that have both. The methods disagree on it if two put it in opposite orders, each by more than any stated margin, and it's otherwise too close to tell if one is within that margin. Signs are counted likewise. A percentage is null where the mean size is within the margin. Agreement between methods doesn't show that they're right.", "quantities": [{"quantity": "the monoclinic (P2₁/c) phase's energy over the polar phase's, in meV per formula unit", "methods_and_checks": ["DFT, from structures that the learned potential PET-MAD proposed. Each semilocal functional has its own relaxations, and any other method is a single point on those of r²SCAN+rVV10. The nearest checks against measurements follow, for r²SCAN+rVV10. The tetragonal phase's energy over the monoclinic's at 0 K, against the heats of that change in hot HfO2 and ZrO2: 28% too high on 2 values (mark 30%); the change is 98% off. This missed our marks. Whether the dopants with which one lab found a high remanent polarisation (Y, La, Sr, Ba, Nd, Sm and Er) favour polar over monoclinic HfO2, at 6.25%, more than those with a low one (Al, Ga, In, Mg, Co and Ni): 42 of 42 pairs go the right way. This met our marks. The order within either group wasn't tested. Which way HfO2's phases move with more Y, Sr, Ba, Mg or Ce, against experiment: 5 of 6 go the right way. This met our marks. The wrong one is Mg's."], "members": [{"member": "Hf0.5Zr0.5O2", "r²SCAN+rVV10": -46.4, "r²SCAN": -63.9, "PBEsol": -58.6, "LDA": -46.7, "HSE06": -78.2}, {"member": "HfO2", "note": "Its own record lists a doubt. The cell that is listed as the polar phase is strongly distorted, and lies 26% of the way to the tetragonal phase. Of two searches for the stress-free polar phase, before any neutral vacancy was added, the less distorted cell was kept, which lay 26% of the way to another phase or variant. The other, at 36%, was 3 meV per formula unit lower in r²SCAN+rVV10.", "r²SCAN": -73.2, "PBEsol": -66.4, "LDA": -54.9, "HSE06": -84.4}, {"member": "ZrO2", "note": "Its own record lists a doubt. Of two searches for the stress-free polar phase, before any neutral vacancy was added, the less distorted cell was kept, which lay 24% of the way to another phase or variant. The other, at 27%, was 17 meV per formula unit lower in r²SCAN+rVV10.", "r²SCAN": -65.7, "PBEsol": -62.4, "LDA": -51.3, "HSE06": -78.3}]}, {"quantity": "the tetragonal (P4₂/nmc) phase's energy over the polar phase's, in meV per formula unit", "methods_and_checks": ["DFT, from structures that the learned potential PET-MAD proposed. Each semilocal functional has its own relaxations, and any other method is a single point on those of r²SCAN+rVV10. The nearest checks against measurements follow, for r²SCAN+rVV10. The tetragonal phase's energy over the monoclinic's at 0 K, against the heats of that change in hot HfO2 and ZrO2: 28% too high on 2 values (mark 30%); the change is 98% off. This missed our marks. Whether the dopants with which one lab found a high remanent polarisation (Y, La, Sr, Ba, Nd, Sm and Er) favour polar over monoclinic HfO2, at 6.25%, more than those with a low one (Al, Ga, In, Mg, Co and Ni): 42 of 42 pairs go the right way. This met our marks. The order within either group wasn't tested. Which way HfO2's phases move with more Y, Sr, Ba, Mg or Ce, against experiment: 5 of 6 go the right way. This met our marks. The wrong one is Mg's."], "members": [{"member": "Hf0.5Zr0.5O2", "r²SCAN+rVV10": -70.1, "r²SCAN": -66.3, "PBEsol": -64.9, "LDA": -76.7, "HSE06": -69.3}, {"member": "HfO2", "note": "Its own record lists a doubt. The cell that is listed as the polar phase is strongly distorted, and lies 26% of the way to the tetragonal phase. Of two searches for the stress-free polar phase, before any neutral vacancy was added, the less distorted cell was kept, which lay 26% of the way to another phase or variant. The other, at 36%, was 3 meV per formula unit lower in r²SCAN+rVV10. The cell that is listed as tetragonal is so only on average. It has distorted with the cell's own period, and only 33% of the Hf and Zr that could have eight bonds keep them. An undistorted tetragonal phase would lie higher.", "r²SCAN": -81.4, "PBEsol": -76.8, "LDA": -80.4, "HSE06": -88.2}, {"member": "ZrO2", "note": "Its own record lists a doubt. Of two searches for the stress-free polar phase, before any neutral vacancy was added, the less distorted cell was kept, which lay 24% of the way to another phase or variant. The other, at 27%, was 17 meV per formula unit lower in r²SCAN+rVV10. The cell that is listed as tetragonal is so only on average. It has distorted with the cell's own period, and only 50% of the Hf and Zr that could have eight bonds keep them. An undistorted tetragonal phase would lie higher. In r²SCAN, the tetragonal phase distorted past our own limits for counting it as that phase.", "PBEsol": -101.5, "LDA": -114.3, "HSE06": -103.5}]}, {"quantity": "the polar phase's gap, in eV", "methods_and_checks": ["DFT, from structures that the learned potential PET-MAD proposed. Each semilocal functional has its own relaxations, and any other method is a single point on those of r²SCAN+rVV10. The gap counts a defect's level. The nearest checks against measurements follow. The HSE06 gap, against a film of Hf0.5Zr0.5O2: 6% too high on 1 value (mark 10%). This met our marks."], "members": [{"member": "Hf0.5Zr0.5O2", "r²SCAN+rVV10": 4.32, "r²SCAN": 4.32, "PBEsol": 3.83, "LDA": 3.83, "HSE06": 5.46}, {"member": "HfO2", "note": "Its own record lists a doubt. The cell that is listed as the polar phase is strongly distorted, and lies 26% of the way to the tetragonal phase. Of two searches for the stress-free polar phase, before any neutral vacancy was added, the less distorted cell was kept, which lay 26% of the way to another phase or variant. The other, at 36%, was 3 meV per formula unit lower in r²SCAN+rVV10.", "r²SCAN+rVV10": 4.59, "r²SCAN": 4.64, "PBEsol": 4.07, "LDA": 4.05, "HSE06": 5.73}, {"member": "ZrO2", "note": "Its own record lists a doubt. Of two searches for the stress-free polar phase, before any neutral vacancy was added, the less distorted cell was kept, which lay 24% of the way to another phase or variant. The other, at 27%, was 17 meV per formula unit lower in r²SCAN+rVV10.", "r²SCAN+rVV10": 4.17, "r²SCAN": 4.2, "PBEsol": 3.69, "LDA": 3.69, "HSE06": 5.27}], "agreement": {"margin": 0.03, "all methods": {"on_each_member's_sign": {"agree": 3, "disagree": 0}, "on_each_pair's_order": {"agree": 3, "disagree": 0}}, "r²SCAN against r²SCAN+rVV10": {"on_each_member's_sign": {"agree": 3, "disagree": 0}, "on_each_pair's_order": {"agree": 3, "disagree": 0}, "mean_difference": 0.0267, "mean_absolute_difference_as_percent_of_the_mean_size": 0.6, "mean_absolute_difference_in_changes_between_members_as_percent_of_their_mean_size": 11.9}, "PBEsol against r²SCAN+rVV10": {"on_each_member's_sign": {"agree": 3, "disagree": 0}, "on_each_pair's_order": {"agree": 3, "disagree": 0}, "mean_difference": -0.497, "mean_absolute_difference_as_percent_of_the_mean_size": 11.4, "mean_absolute_difference_in_changes_between_members_as_percent_of_their_mean_size": 9.5}, "LDA against r²SCAN+rVV10": {"on_each_member's_sign": {"agree": 3, "disagree": 0}, "on_each_pair's_order": {"agree": 3, "disagree": 0}, "mean_difference": -0.503, "mean_absolute_difference_as_percent_of_the_mean_size": 11.5, "mean_absolute_difference_in_changes_between_members_as_percent_of_their_mean_size": 14.3}, "HSE06 against r²SCAN+rVV10": {"on_each_member's_sign": {"agree": 3, "disagree": 0}, "on_each_pair's_order": {"agree": 3, "disagree": 0}, "mean_difference": 1.13, "mean_absolute_difference_as_percent_of_the_mean_size": 25.8, "mean_absolute_difference_in_changes_between_members_as_percent_of_their_mean_size": 9.5}}}]}